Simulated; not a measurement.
{"formula": "GaN", "space_group": "F-43m", "property": "surface energy and band edges", "of": {"face": "(2 1 1)", "terminations": ["GaN, with GaN at 0.92 Å beneath it as cut", "GaN, with GaN at 0.92 Å beneath it as cut"]}, "method": {"name": "r²SCAN on a slab", "program": "dft"}, "notes": ["The cut breaks 16.1 Ga–N (1.95 Å) bonds per nm², for the two new faces together.", "The slab's two sides end in the same planes, but their atoms may lie differently, so its energy and stress are their means, and any pair of numbers has one for each.", "The slab is bare and stoichiometric. A learned potential (PET-OMat) chose its cut.", "The remaining notes are on the crystal's structure and ground state.", "The gap in r²SCAN is typically 20 to 30% too narrow, by our tests."], "caution": "Some of these results are doubtful; see the notes after them.", "structure": {"cell": {"a": 4.498}, "sites": [["Ga", "4a", 0, 0, 0], ["N", "4c", 0.25, 0.25, 0.25]], "relaxed_in": "r²SCAN", "starting_structure": "a calculated one from the Open Quantum Materials Database", "slab": {"atoms": 42, "thickness_A": 19.3, "surface_cell": {"a": 3.18, "b": 7.79, "gamma": 90.0}}}, "values": {"mean_surface_energy_J_per_m2": null, "ionisation_energy_eV": null, "electron_affinity_eV": null}, "ground_state": {"method": "r²SCAN", "program": "dft", "energy_above_hull_meV_per_atom": 7, "magnetic_order": "none"}, "notes_on_the_results": {"notes": ["As cut, the slab has an electric field inside, from a polar cut or from charge that passes between its sides, and it wasn't relaxed. Another termination of this face needn't have one. Such a field tilts a slab's levels, and makes its energy depend on its thickness. So its figures are unreliable, and none is given as a value.", "The remaining notes are on the crystal's structure and ground state.", "The crystal lies 7 meV per atom above another structure of this formula, one from the Materials Project in space group P6_3mc."], "on_the_method": {"known_error": "None applies, since it gives no value."}}, "run_times": {"this_property": ["The learned potential PET-OMat, first guess at the structure, which DFT may not use (2 atoms): 5 s on 4 vCPUs (AMD EPYC).", "The learned potential PET-OMat, screening and relaxations of candidate slabs, 5 runs (at most 128 atoms): from 23 s to 88 s (both of those: 1 face) on 16 vCPUs, summing to 4.5 min.", "r²SCAN relaxation in a fixed cell, 2 runs (24 k-points, cell with vacuum, 4 steps): 28 s (20 atoms) and 68 s (28 atoms) on 16 vCPUs (Intel Xeon).", "r²SCAN single point, 12 runs: from 4 s (2 atoms, 504 k-points) to 75 s (16 atoms, 289 k-points, cell with vacuum) on 4 vCPUs, summing to 4.4 min.", "r²SCAN single point, 12 runs: from 14 s (4 atoms, 4,320 k-points) to 8.7 min (84 atoms, 63 k-points, cell with vacuum) on 16 vCPUs, summing to 25 min.", "r²SCAN single point with band energies (28 atoms, 35 k-points, bands at 44 k-points, cell with vacuum): 38 s on 16 vCPUs (AMD EPYC).", "r²SCAN single point with band energies (2 atoms, 7×7×7 k-mesh, bands at 1 k-point): 2 s on 4 vCPUs (AMD EPYC).", "HSE06 single point, 2 runs: 2 s (2 atoms, 7×7×7 k-mesh) and 61 s (20 atoms, 12 k-points, cell with vacuum) on 16 vCPUs (AMD EPYC).", "Together these used 9.0 vCPU-hours.", "These runs were for 6 cuts of its faces together."]}}